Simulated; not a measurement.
{"formula": "CaFe4(PO4)4", "space_group": "P-1", "property": "magnetic ground state among collinear orders", "method": {"name": "r²SCAN+U (U = 2.5 eV on Fe)", "program": "dft", "known_error": "On oxides and halides with a U in our tests, it told rightly whether a magnet has a net moment or is an antiferromagnet in 158 of 184, missed measured ordered moments by 0.3 μB on average, and gave an order to 10 of 11 that really have none. Its competing phases and elements may have used any of our builds. Put on one zero, their energies agreed within 0.13 meV per atom in nine of ten, but about one magnetic run in fifty ended in another state."}, "notes": ["The moments are spins alone, and a site's is that within a sphere whose radius is about 0.4 of its atom's shortest bond.", "A label such as Fe1 counts that element's sites, in the structure's order.", "In our tests on oxides, the gap in r²SCAN with a U missed measured ones by 0.5 eV on average, and was about as often too wide as too narrow."], "caution": "Some of these results are doubtful; see the notes after them.", "structure": {"cell": {"a": 5.399, "b": 7.735, "c": 8.495, "alpha": 81.94, "beta": 91.22, "gamma": 105.05}, "sites": [["Ca", "1a", 0, 0, 0], ["Fe", "2i", 0.1362, 0.7216, 0.5292], ["Fe", "2i", 0.4305, 0.6779, 0.0393], ["P", "2i", 0.1351, 0.3519, 0.7995], ["P", "2i", 0.2948, 0.1411, 0.316], ["O", "2i", -0.0624, 0.5718, 0.3694], ["O", "2i", 0.1116, 0.7257, 0.0971], ["O", "2i", 0.1925, -0.0549, 0.3935], ["O", "2i", 0.2658, 0.1977, 0.8021], ["O", "2i", 0.0803, 0.2414, 0.3155], ["O", "2i", 0.3273, 0.4971, 0.8764], ["O", "2i", 0.4767, 0.7563, 0.5958], ["O", "2i", 0.3569, 0.1388, 0.1405]], "relaxed_in": "r²SCAN+U (U = 2.5 eV on Fe)", "starting_structure": "a calculated one from the Alexandria database"}, "values": {"magnetic_order": "antiferromagnetic", "kind_of_order_is_decided_in_this_method": true, "net_moment_μB_per_formula_unit": 0.0, "site_moments_μB": {"Fe1": [3.89, -3.89], "Fe2": [3.34, -3.34], "O1": [0.03, -0.03], "O2": [0.03, -0.03], "O3": [0.11, -0.11], "O5": [0.12, -0.12], "O6": [0.04, -0.04], "O7": [0.1, -0.1]}, "list_of_orders": [{"order": "the ground state's order (spins opposed in none of the Fe2–Fe2 pairs at 3.19 Å, all of the Fe1–Fe1 pairs at 3.46 Å, none of the Fe1–Fe2 pairs at 4.58 Å and all at 4.97 Å)", "energy_meV_per_magnetic_atom": -14.2}, {"order": "spins opposed in none of the Fe2–Fe2 pairs at 3.19 Å, all of the Fe1–Fe1 pairs at 3.46 Å, half of the Fe1–Fe2 pairs at 4.58 Å and none at 4.97 Å", "energy_meV_per_magnetic_atom": -13.7}, {"order": "spins opposed in none of the Fe2–Fe2 pairs at 3.19 Å, all of the Fe1–Fe1 pairs at 3.46 Å, all of the Fe1–Fe2 pairs at 4.58 Å and none at 4.97 Å", "energy_meV_per_magnetic_atom": -12.8}, {"order": "spins opposed in all of the Fe2–Fe2 pairs at 3.19 Å, all of the Fe1–Fe1 pairs at 3.46 Å, none of the Fe1–Fe2 pairs at 4.58 Å and all at 4.97 Å", "energy_meV_per_magnetic_atom": -12.4}, {"order": "parallel spins", "energy_meV_per_magnetic_atom": 0}]}, "ground_state": {"method": "r²SCAN+U", "program": "dft", "energy_above_hull_meV_per_atom": 71}, "notes_on_the_results": {"notes": ["By their coarse meshes of k-points, the list's energies can be several meV off.", "The crystal's relaxation moved far from the starting structure.", "Spins are parallel out to 3.19 Å, and opposed in all of the Fe1–Fe1 pairs at 3.46 Å and in none of the Fe1–Fe2 pairs at 4.58 Å. The spins form (−1 1 2) layers 1.1 to 2.3 Å apart, two up and two down.", "This is the lowest state found from 35 collinear starts. The list's distances and energies, per Fe, are from rougher runs with fewer k-points, on the structure relaxed from parallel spins. With the full k-points, and relaxed only where that promised a gain, this state lies 14.2 meV per Fe below parallel spins. Relaxing this order promised next to no gain, so its structure is the one to which the parallel start relaxed. The list leaves out further states, from −12.3 up.", "The electrons with a U may settle in several states, and this is the lowest that a search found in this cell."]}}